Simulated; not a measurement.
{"formula": "SrIn2Bi2", "space_group": "P6_3/mmc", "property": "phonon-limited electrical resistivity", "method": {"name": "An attempt at harmonic phonons and their coupling to the electrons by linear response in PBEsol, with spin–orbit coupling, and then at the Boltzmann equation, whose result our own script scales to the converged plasma energy", "program": "dft"}, "notes": ["The second relaxation and the linear response have no dispersion forces.", "The second relaxation has no spin–orbit coupling.", "It's in PBEsol since we don't run r²SCAN's linear response with spin–orbit coupling."], "caution": "Some of these results are doubtful; see the notes after them.", "values": {"resistivity_300K_microohm_cm": null}, "structure": {"cell": {"a": 4.643, "c": 19.035}, "sites": [["Sr", "2a", 0, 0, 0], ["In", "4f", "1/3", "2/3", 0.1766], ["Bi", "4f", "1/3", "2/3", 0.6107]], "relaxed_in": "r²SCAN+rVV10", "starting_structure": "a calculated one, made by putting other elements into a structure from the Materials Project or the Crystallography Open Database and relaxing it with the learned potential PET-OMat"}, "ground_state": {"method": "r²SCAN+rVV10", "program": "dft", "energy_above_hull_meV_per_atom": 0, "magnetic_order": "none"}, "notes_on_the_results": {"notes": ["No value is given. It is a semimetal or a poor metal, with a plasma energy of 1.4 eV in PBEsol, whose few carriers depend too much on the functional and the mesh.", "The run for the linear response has 3.8 times as many states at the Fermi level as the ground state's, so its coupling could be that of another state. Relaxed again, its volume is 0.6% smaller. The run's numbers follow all the same. They may be far off.", "The DFT code relaxed the crystal again in PBEsol, where its volume is 0.6% smaller. Linear response gave its harmonic phonons and their coupling to the electrons, with spin–orbit coupling, on a mesh that stands for a supercell 14 Å wide. The electrons' smearing of 0.4 eV, with which the phonons were calculated, can hide a weak charge-density wave. For the sums over the Fermi surface, the phonons and their coupling were interpolated onto a much denser mesh.", "By the Boltzmann equation, phonons give a perfect crystal 122 μΩ cm at 300 K, as the inverse of its mean conductivity. It is 150 in the plane of a and b, and 89.0 along c.", "Carriers, in PBEsol: a plasma energy of 1.43 eV, 0.10 states per eV per atom at the Fermi level, and a root mean square speed of 0.52 × 10⁶ m/s. The plasma energy is a root mean square over directions. It is 1.31 in the plane of a and b, and 1.63 along c.", "Scattering: λ = 0.19, and λ_tr = 0.21 with each collision counted by how much it turns the current. Half of λ_tr comes from phonons under 2.9 meV. Phonons this soft may be real, or too soft. In our test, r²SCAN gave Cd such phonons, and two to three times its measured resistivity. The lifetime, by Drude's formula, is 19.7 fs.", "In μΩ cm, the resistivity is 1207 λ_tr over the square of the plasma energy in eV, times 0.99 for how fully 300 K excites the phonons, and times 0.99 for the rest: the current favours the states that scatter least, and the bands change within kT of the Fermi level. With only the temperature and the phonons' excitation changed, as in Ziman's formula, it rises by 0.337% per K at 300 K, and falls to 29.1 μΩ cm at 77 K, where that formula errs high. Half of the resistivity at 77 K comes from phonons under 2.7 meV.", "The mean free path, weighted by the current, is 10.8 nm. A square wire 8 nm wide along c, the best of three directions at right angles, would have 168 μΩ cm, if its walls scatter every electron diffusely. Wires in other directions may differ: in our two tests on cubic metals, they gave up to 7% more in NiAl, and about twice as much in ReO₃.", "By Drude's formula, the resistivity is scaled from the plasma energy on the Fermi surface's mesh to the converged one. The mean free path isn't scaled, and its change with the mesh isn't given. With an eighth of the points on the mesh for the Fermi surface, the resistivity comes out 6% lower, and changes by up to 8% along single directions, and the wire's differs by 1%. That is usually mostly the coarser mesh's own error, and no error bar. The full mesh's density of states is within 3% of the converged one. The phonons' own mesh wasn't refined. The phonons were calculated directly at none of the wavevectors that would double the primitive cell, so an instability there could be missed.", "The remaining notes are on the crystal's structure and ground state.", "The ground state's bands, in r²SCAN+rVV10, touch or overlap only slightly, and that functional can close a real gap.", "Spin–orbit coupling takes the ground state's density of states at the Fermi level from 0.03 to 0.06 per eV per atom."], "on_the_method": {"known_error": "In our tests on 16 heavy metals it gave 0.6 to 1.3 times the measured resistivities, and typically 0.85 times. Those runs had passed the checks that this one failed."}}, "run_times": {"this_property": ["PBEsol single point (10 atoms, 50 k-points): 7 s on 4 vCPUs (Intel Xeon).", "PBEsol relaxation, 2 runs (10 atoms, 6 steps): 27 s (98 k-points) and 29 s (128 k-points) on 4 vCPUs (Intel Xeon).", "PBEsol relaxation (10 atoms, 363 k-points, 2 steps): 8 s on 16 vCPUs (Intel Xeon).", "PBEsol+SOC DFPT electron–phonon coupling with its ground state, Boltzmann resistivity and Eliashberg equations (10 atoms, 72 k-points, 9-point q-mesh, 1,944-point fine k- and q-mesh): 78 min on 60 vCPUs (Intel Xeon).", "Together these used 78 vCPU-hours."]}}